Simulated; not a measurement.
{"formula": "Sr3La4Te8", "space_group": "C2/m", "property": "orbital make-up of the electronic states", "method": {"name": "r²SCAN+rVV10, with Löwdin's projections of the states", "program": "our DFT code", "known_error": "In our tests on 61 crystals, our DFT code and VASP agreed within 0.05 eV on a centre and 1 point on a share nine times in ten, but another choice of orbitals often changes a share by 10 to 60% of itself, and typically moves a centre by 0.1 eV, or by 0.3 for an early metal's d and 0.7 for a metal's p."}, "notes": ["Our DFT code projects the states on free atoms' orbitals, made orthogonal by Löwdin's method, and our own script averages over energy, so counts and shares are approximate.", "A shell's centre is the mean energy of the middle 80% of its filled states, over all its element's atoms, and its marks are the means around their 10% and 90% points. Its count includes its share of the bonds, so a formally empty shell has one too.", "Energies are from the Fermi level, and states are counted down to −12 eV, or −17 for La 5d, Te 5s and Te 5p. A shell may have gaps between its marks, so its centre is a mean and needn't be a level. Weight in a distant band can pull a mark far out, and the centre too.", "Densities of states are of both spins, and are converged to about 5%, except beside narrow peaks and in dips. Those at the Fermi level are averaged over about 0.1 eV, so beside a steep edge they take in its tail.", "The rest of the states lies in shells that aren't named, such as most elements' outer s, or in no orbital, as between the atoms. Most metals' empty p shells aren't projected on, so their neighbours' counts and shares take in part of that weight.", "The empty d shell of Sr is projected on for the shares, and not for the counts.", "The d shells of Sr and La are wide enough to take in part of the neighbours' states, so their weight in the filled states and at the Fermi level can be too high.", "The f shell of La is empty in the free atom, so its count is mixed in from other states, and its weight in the filled states and at the Fermi level depends much on the projection.", "These states are calculated without spin–orbit coupling, which would split Te 5p."], "structure": {"cell": {"a": 13.025, "b": 13.047, "c": 9.202, "beta": 134.72}, "sites": [["Sr", "2a", 0, 0, 0], ["Sr", "4e", 0.25, 0.25, 0], ["La", "2b", 0, 0.5, 0], ["La", "2d", 0, 0.5, 0.5], ["La", "4f", 0.25, 0.25, 0.5], ["Te", "4g", 0, 0.2512, 0], ["Te", "4h", 0, 0.2499, 0.5], ["Te", "4i", 0.2507, 0, 0.5038], ["Te", "4i", 0.2554, 0, 0.0043]], "relaxed_in": "r²SCAN+rVV10", "starting_structure": "a calculated one from the Alexandria database"}, "values": {"filled_shells": {"La 5d": {"electrons_per_atom": 2.0, "centre_eV": null, "lower_mark_eV": null, "upper_mark_eV": -0.3}, "La 4f": {"electrons_per_atom": 0.2, "centre_eV": -2.65, "lower_mark_eV": -4.5, "upper_mark_eV": -0.5}, "Te 5s": {"electrons_per_atom": 1.7, "centre_eV": -11.74, "lower_mark_eV": -12.2, "upper_mark_eV": -11.4}, "Te 5p": {"electrons_per_atom": 4.8, "centre_eV": -3.38, "lower_mark_eV": -4.4, "upper_mark_eV": -2.5}}, "states_at_the_fermi_level_per_eV_per_atom": 0.34, "mean_states_per_eV_per_atom_in_ranges_from_the_fermi_level": {"−1.5 to 0 eV": 0.089, "−0.3 to 0 eV": 0.28, "0 to 0.3 eV": 0.41, "0 to 1.5 eV": 2.65}, "shares_at_the_fermi_level_percent": {"La 5d": 64, "Sr 4d": 15, "La 4f": 10, "Te 5p": 7, "the rest": 5}, "states_at_the_fermi_level_per_eV_per_atom_of_its_element": {"Sr 4d": 0.25, "La 5d": 0.82, "La 4f": 0.12, "Te 5s": 0.001, "Te 5p": 0.042}}, "ground_state": {"method": "r²SCAN+rVV10", "program": "our DFT code", "energy_above_hull_meV_per_atom": 44, "magnetic_order": "none"}, "notes_on_the_results": {"notes": ["Part of La 5d lies far down, among the s bands, which pull its lower mark down to −8.9 eV, and can pull its centre too, which comes out at −3.38 eV, so neither is given as a value.", "Within 1.5 eV of the Fermi level the density of states, per eV and atom and averaged over about 0.1 eV, is highest (8.22) at +1.25 eV. It stays above half of that from +1.02 to +1.48 eV. Unaveraged, it is under 0.002, as in a gap or a very light band, from about −1.93 to −0.78 eV."]}, "run_times": {"this_property": ["Our DFT code, r²SCAN+rVV10 single point with density of states, 2 runs (15 atoms, 150 k-points, 810-point k-mesh for the density of states): 1.9 to 4.0 min each on 16 vCPUs.", "Of these, the runs added for the analysis of the shells (methods run: r²SCAN+rVV10) used 63 vCPU-minutes.", "Of these, the runs added for the analysis of the Fermi level (methods run: r²SCAN+rVV10) used 30 vCPU-minutes.", "A calculation may also rest on runs that weren't added for it."]}}